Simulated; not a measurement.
{"formula": "MgTiMoO6", "space_group": "P4_2nm", "property": "piezoelectric response", "method": {"name": "r²SCAN, from the Berry phases and stresses of strained cells, the Born charges and the vibrations at Γ, at 0 K", "program": "dft", "known_error": "In our tests of r²SCAN on three crystals like wurtzite, d₃₃ was 2 to 20% from the measured one, and a soft crystal's coefficients, or those whose electrons' and atoms' parts largely cancel, can be much further off."}, "notes": ["The remaining notes are on the crystal's structure and ground state.", "The gap in r²SCAN is typically 20 to 30% too narrow, by our tests."], "structure": {"cell": {"a": 4.651, "c": 8.913}, "sites": [["Mg", "2a", 0, 0, 0], ["Ti", "2a", 0, 0, 0.3303], ["Mo", "2a", 0, 0, 0.6665], ["O", "4c", 0.1876, 0.1876, 0.5017], ["O", "4c", 0.2017, 0.2017, 0.8175], ["O", "4c", 0.2065, 0.2065, 0.1747]], "relaxed_in": "r²SCAN", "starting_structure": "a calculated one from the Alexandria database"}, "values": {"largest_longitudinal_e_C_per_m2": null, "largest_longitudinal_d_pC_per_N": null, "largest_shear_d_pC_per_N": null, "size_of_hydrostatic_d_pC_per_N": null, "largest_longitudinal_g_mV_m_per_N": null, "largest_thickness_coupling_k2_percent": null, "largest_shear_thickness_coupling_k2_percent": null, "largest_clamped_film_e31f_C_per_m2": null, "largest_harvesting_figure_GPa": null, "e_C_per_m2": null, "d_pC_per_N": null}, "ground_state": {"method": "r²SCAN", "program": "dft", "energy_above_hull_meV_per_atom": 78, "magnetic_order": "none"}, "notes_on_the_results": {"notes": ["No reliable coefficients were found. A vibration at Γ is imaginary, at 179i cm⁻¹, so in r²SCAN the crystal would distort, unless zero-point motion or heat holds it. The response to a strain is given only at a minimum. That vibration's kinetic energy is 46% Ti, 40% Mo and 13% O. Moving the atoms along the vibration at 179i cm⁻¹ would lower the space group to Cm or Pc, or further, depending on how its components are combined."]}, "run_times": {"this_property": ["r²SCAN DFPT Γ-point phonons, permittivity and Born charges with their ground state (18 atoms, 72 k-points, further k-points of its own for the field's response): 94 s on 16 vCPUs (Intel Xeon)."]}}